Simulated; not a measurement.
{"formula": "Sr2AgAu2", "space_group": "Immm", "property": "Bader charges", "method": {"name": "r²SCAN, with Bader's analysis of the density", "program": "our DFT code", "known_error": "In our tests on over 100 crystals, our DFT code's and VASP's mean charges of an element differed by 0.01 e in the median, and by about 0.3 e at most, in perchlorates, where our DFT code's match a calculation with all the electrons."}, "notes": ["A Bader charge is not an oxidation state: in a salt it's usually smaller, and in an alloy it also counts how the atoms share the space.", "Our own script averages the atoms' charges, and gives any maximum of the density on a bond between two like atoms of a non-metal or metalloid to those atoms.", "Electrons between the atoms, as in an electride, count as an atom's unless the density has a maximum there.", "The values leave out spin–orbit coupling."], "structure": {"cell": {"a": 4.429, "b": 6.716, "c": 8.937}, "sites": [["Sr", "4i", 0, 0, 0.2889], ["Ag", "2b", 0, 0.5, 0.5], ["Au", "4g", 0, 0.2843, 0]], "relaxed_in": "r²SCAN", "starting_structure": "a calculated one from the Open Quantum Materials Database"}, "values": {"mean_charges_e": {"Sr": 1.37, "Ag": -0.47, "Au": -1.13}, "mean_basin_volumes_Å3": {"Sr": 20.0, "Ag": 28.0, "Au": 32.4}}, "ground_state": {"method": "r²SCAN", "program": "our DFT code", "energy_above_hull_meV_per_atom": 33, "magnetic_order": "none"}, "notes_on_the_results": {"notes": ["The remaining notes are on the crystal's structure and ground state.", "The crystal's relaxation began in space group C2/m with 5 atoms in the primitive cell, and ended within 0.03 Å of the higher symmetry of space group Immm.", "Another structure of this formula, one from Alexandria in space group C2/m, lies 14 meV per atom below the crystal."]}, "run_times": {"this_property": ["Our DFT code, r²SCAN single point with Bader charges (5 atoms, 648 k-points): 18 s on 4 vCPUs (AMD EPYC)."]}}